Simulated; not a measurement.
{"formula": "Hf3GeN2", "space_group": "P6_3/mmc", "property": "shifts of the vibrations at Γ with pressure", "method": {"name": "harmonic modes at Γ, from force constants by perturbation theory in r²SCAN, in cells with 2% less and more volume, with the shape and atoms relaxed", "program": "The DFT code, with our own scripts for the modes and their slopes", "known_error": "In our only test on a metal, Sb, the slope was nearly twice the measured one, while in 14 insulators without moments, half of 62 measured slopes, all under 10 cm⁻¹ per GPa, were met within 0.4."}, "notes": ["A Grüneisen parameter is −d ln ν/d ln V, and a slope is that times the frequency over the bulk modulus, both at zero pressure and 0 K.", "Under 50 cm⁻¹ neither a Grüneisen parameter nor a slope counts as a value, since a small error in the forces can change them much.", "In our tests, two codes' Grüneisen parameters differed by up to 0.15 for lines above 170 cm⁻¹, and mostly by up to 0.4 for those from 90 to 150, and none under 90 was compared. For a line near 90 cm⁻¹ that pressure softens fast, they were −5.9 and −4.4.", "In our tests on 20 non-magnetic metals in r²SCAN, 1.5 times the k-points along each axis changed the highest line's Grüneisen parameter by 3% or less in 18, and by 10 and 14% in the other two.", "The k-points can move a metal's low modes far: in our tests a denser mesh raised one by half in one metal, and made a large imaginary one real in another.", "The values leave out spin–orbit coupling."], "caution": "Some of these results are doubtful; see the notes after them.", "structure": {"cell": {"a": 3.182, "c": 19.034}, "sites": [["Hf", "2a", 0, 0, 0], ["Hf", "4f", "1/3", "2/3", 0.138], ["Ge", "2b", 0, 0, 0.25], ["N", "4f", "1/3", "2/3", 0.5673]], "relaxed_in": "r²SCAN", "starting_structure": "a calculated one from the Open Quantum Materials Database"}, "values": {"highest_mode_slope_cm-1_per_GPa": 3.8, "highest_mode_gruneisen_parameter": 1.49, "least_gruneisen_parameter_of_modes_from_50_cm-1": 1.49, "modes": [{"frequency_cm-1": 46, "symmetry": "E2u", "allowed_in": "neither Raman nor infrared", "gruneisen_parameter": null, "slope_cm-1_per_GPa": null, "kinetic_energy_and_motion": "Hf 95%"}, {"frequency_cm-1": 65, "symmetry": "E2g", "allowed_in": "Raman", "gruneisen_parameter": 2.0, "slope_cm-1_per_GPa": 0.6, "kinetic_energy_and_motion": "Hf 60%, Ge 39%"}, {"frequency_cm-1": 75, "symmetry": "B2u", "allowed_in": "neither Raman nor infrared", "gruneisen_parameter": 2.3, "slope_cm-1_per_GPa": 0.8, "kinetic_energy_and_motion": "Hf 94%"}, {"frequency_cm-1": 90, "symmetry": "E1g", "allowed_in": "Raman", "gruneisen_parameter": 2.1, "slope_cm-1_per_GPa": 0.9, "kinetic_energy_and_motion": "Hf 99%"}, {"frequency_cm-1": 92, "symmetry": "E1u", "allowed_in": "infrared", "gruneisen_parameter": 3.1, "slope_cm-1_per_GPa": 1.4, "kinetic_energy_and_motion": "Ge 79%, Hf 20%"}, {"frequency_cm-1": 99, "symmetry": "E2g", "allowed_in": "Raman", "gruneisen_parameter": 3.4, "slope_cm-1_per_GPa": 1.6, "kinetic_energy_and_motion": "Ge 61%, Hf 39%"}, {"frequency_cm-1": 101, "symmetry": "B1g", "allowed_in": "neither Raman nor infrared", "gruneisen_parameter": 1.5, "slope_cm-1_per_GPa": 0.8, "kinetic_energy_and_motion": "Hf 75%, Ge 24%"}, {"frequency_cm-1": 110, "symmetry": "E1u", "allowed_in": "infrared", "gruneisen_parameter": 2.3, "slope_cm-1_per_GPa": 1.2, "kinetic_energy_and_motion": "Hf 91%"}, {"frequency_cm-1": 113, "symmetry": "E2u", "allowed_in": "neither Raman nor infrared", "gruneisen_parameter": 2.0, "slope_cm-1_per_GPa": 1.1, "kinetic_energy_and_motion": "Hf 100%"}, {"frequency_cm-1": 152, "symmetry": "A1g", "allowed_in": "Raman", "gruneisen_parameter": 1.8, "slope_cm-1_per_GPa": 1.4, "kinetic_energy_and_motion": "Hf 99%"}, {"frequency_cm-1": 161, "symmetry": "A2u", "allowed_in": "infrared", "gruneisen_parameter": 1.6, "slope_cm-1_per_GPa": 1.2, "kinetic_energy_and_motion": "Hf 91%"}, {"frequency_cm-1": 174, "symmetry": "B2u", "allowed_in": "neither Raman nor infrared", "gruneisen_parameter": 1.78, "slope_cm-1_per_GPa": 1.5, "kinetic_energy_and_motion": "Hf 100%"}, {"frequency_cm-1": 243, "symmetry": "A2u", "allowed_in": "infrared", "gruneisen_parameter": 2.31, "slope_cm-1_per_GPa": 2.7, "kinetic_energy_and_motion": "Ge 80%, Hf 19%"}, {"frequency_cm-1": 252, "symmetry": "B1g", "allowed_in": "neither Raman nor infrared", "gruneisen_parameter": 2.22, "slope_cm-1_per_GPa": 2.7, "kinetic_energy_and_motion": "Ge 76%, Hf 24%"}, {"frequency_cm-1": 486, "symmetry": "E2u", "allowed_in": "neither Raman nor infrared", "gruneisen_parameter": 1.72, "slope_cm-1_per_GPa": 4.1, "kinetic_energy_and_motion": "N 95%; stretches Hf–N"}, {"frequency_cm-1": 486, "symmetry": "E1u", "allowed_in": "infrared", "gruneisen_parameter": 1.73, "slope_cm-1_per_GPa": 4.1, "kinetic_energy_and_motion": "N 95%; stretches Hf–N"}, {"frequency_cm-1": 497, "symmetry": "A2u", "allowed_in": "infrared", "gruneisen_parameter": 1.85, "slope_cm-1_per_GPa": 4.5, "kinetic_energy_and_motion": "N 94%; stretches Hf–N"}, {"frequency_cm-1": 498, "symmetry": "B2u", "allowed_in": "neither Raman nor infrared", "gruneisen_parameter": 1.85, "slope_cm-1_per_GPa": 4.5, "kinetic_energy_and_motion": "N 94%; stretches Hf–N"}, {"frequency_cm-1": 504, "symmetry": "B1g", "allowed_in": "neither Raman nor infrared", "gruneisen_parameter": 1.6, "slope_cm-1_per_GPa": 3.9, "kinetic_energy_and_motion": "N 99%; stretches Hf–N"}, {"frequency_cm-1": 509, "symmetry": "A1g", "allowed_in": "Raman", "gruneisen_parameter": 1.6, "slope_cm-1_per_GPa": 4.0, "kinetic_energy_and_motion": "N 99%; stretches Hf–N"}, {"frequency_cm-1": 526, "symmetry": "E1g", "allowed_in": "Raman", "gruneisen_parameter": 1.51, "slope_cm-1_per_GPa": 3.9, "kinetic_energy_and_motion": "N 99%; stretches Hf–N"}, {"frequency_cm-1": 528, "symmetry": "E2g", "allowed_in": "Raman", "gruneisen_parameter": 1.49, "slope_cm-1_per_GPa": 3.8, "kinetic_energy_and_motion": "N 99%; stretches Hf–N"}], "bulk_modulus_GPa": 206, "percent_change_of_axes_for_1_percent_of_volume": {"a": 0.33, "c": 0.34}}, "ground_state": {"method": "r²SCAN", "program": "dft", "energy_above_hull_meV_per_atom": 97, "magnetic_order": "none"}, "notes_on_the_results": {"notes": ["If it's really a metal, free electrons largely hide the infrared lines.", "A separate calculation of its harmonic spectrum, by frozen waves, found no imaginary mode at its own wavevectors."]}, "run_times": {"this_property": ["r²SCAN relaxation in a fixed cell, 7 runs (12 atoms, 768 k-points): from 12 s (2 steps) to 35 s (3 steps) on 16 vCPUs (Intel Xeon), summing to 2.7 min.", "r²SCAN DFPT Γ-point phonons with their ground state, 3 runs (12 atoms, 768 k-points): 24 to 36 min each on 16 vCPUs (Intel Xeon), summing to 90 min.", "Together these used 25 vCPU-hours."]}}